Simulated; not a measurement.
{"formula": "RbNbOBr2Cl2", "space_group": "C2", "property": "band gap", "method": {"name": "HSE06, without phonons or spin–orbit coupling, but for the values that name the coupling", "program": "dft", "known_error": "In our tests on 25 oxides of early transition metals to which it gave 2 to 4 eV, HSE06 missed the measured gap, mostly an edge of absorption, by 0.4 eV on average, and was usually too wide."}, "notes": ["HSE06's band edges were sought on its k-mesh, at points where the ground state's bands lie at or near their edges, and where its own levels pointed to a narrower gap. So a place that symmetry doesn't fix is usually taken from those bands, and is only rough.", "Coordinates of k are in the reciprocal axes of the conventional cell."], "caution": "The crystal's structure or ground state is in some doubt; see the notes after the results.", "values": {"band_gap_eV": 3.03, "gap_type": "indirect", "valence_top_at": "zone-boundary point k = (1, 0, −0.5)", "conduction_bottom_at": "zone-boundary point k = (1, 0, 0)", "least_direct_gap_eV": 3.16, "least_direct_gap_at": "near k = (0.34, 0, 0)", "band_gap_with_spin_orbit_eV": 2.95}, "structure": {"cell": {"a": 12.51, "b": 4.024, "c": 7.73, "beta": 109.05}, "sites": [["Rb", "2a", 0, 0, 0], ["Nb", "2b", 0, 0.4329, 0.5], ["O", "2b", 0, 0.9969, 0.5], ["Br", "4c", 0.1583, 0.5062, 0.8062], ["Cl", "4c", 0.1351, 0.5052, 0.3449]], "relaxed_in": "r²SCAN+rVV10", "starting_structure": "a calculated one from the Open Quantum Materials Database"}, "ground_state": {"method": "r²SCAN+rVV10", "program": "dft", "energy_above_hull_meV_per_atom": 3, "band_gap_eV": 2.25, "magnetic_order": "none"}, "notes_on_the_results": {"notes": ["The gap with spin–orbit coupling is HSE06's, less the 0.08 eV that the coupling takes from the gap in r²SCAN on this structure.", "The remaining notes are on the crystal's structure and ground state.", "The crystal's strongest bonds, judged by their lengths, formed layers before its relaxation, and now form a three-dimensional network."]}, "run_times": {"this_property": ["HSE06 single point with band energies (7 atoms, 60 k-points, bands at 4 k-points): 15 s on 16 vCPUs (AMD EPYC).", "r²SCAN single point, 2 runs (7 atoms): 6 s (60 k-points) and 11 s (225 k-points) on 4 vCPUs (AMD EPYC).", "r²SCAN single point with band energies, 4 runs (7 atoms, 60 k-points): from 5 s (bands at 10 k-points) to 15 s (bands at 88 k-points) on 4 vCPUs (AMD EPYC), summing to 37 s.", "r²SCAN+SOC single point with band energies (7 atoms, 60 k-points, with a search for the band edges over many further k-points): 19 s on 16 vCPUs (AMD EPYC).", "Together these used 13 vCPU-minutes.", "Of these, the runs added for a study of the band edges with spin–orbit coupling (methods run: r²SCAN, r²SCAN+SOC) used 8.7 vCPU-minutes.", "A calculation may also rest on runs that weren't added for it."]}}